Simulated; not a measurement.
{"material": "amorphous Hf₀.₈Al₀.₂O₁.₉ on Si", "family": "amorphous insulators on silicon, germanium and other cubic channels", "design": {"channel": "Si", "host": "Hf", "guest": "Al", "share": 0.2, "nitrogen": 0}, "what": "one cell of amorphous Hf₀.₈Al₀.₂O₁.₉", "formula": "Al8Hf32O76", "method": "Quenched from the melt with the learned potential PET-MAD, which also gave the vibrations, and relaxed with its cell in r²SCAN (our DFT code). The gap with vibrations is from one snapshot, so its difference from the gap at rest is noisy. A gap is at Γ. It passes over one filled level for every 20 anions, and up to as many empty ones that are spread over fewer than ten atoms. The optical permittivity is from r²SCAN in VASP.", "check_against_measurements": {"summary": "This method failed its check, against internal photoemission from one group on 12 channels and photoemission from seven groups on silicon. Between channels, a change in the insulator's conduction edge over the channel's valence edge was 0.68 eV off (root mean square), where 0.5 was allowed and predicting no change gives 0.70. A change of insulator was 0.69 eV off for electrons, against 0.64, and 0.87 for holes, against 0.92. Without silica, both were about twice as far off as predicting no change. Against internal photoemission, the conduction edges of insulators other than silica lay 0.5 eV too low on silicon, on average, and 0.5 eV too high on germanium. Barriers for holes were 0.7 eV too high on average, and Al₂O₃'s and HfO₂'s on silicon 0.9 to 2.3 eV too high. Nine of the alloy channels weren't compared, SiGe among them. The channel's gap, which the barrier for electrons subtracts, is unchecked, as are the density, the permittivity and the bonds.", "properties": {}}, "caveats": ["By our own rule, a cell is partly crystallised if its cations' strongest Bragg peak is over half a perfect crystal's. Glassy ones have 0.15 to 0.4 of it, and some lie between.", "The hybrid's gaps of these glasses can miss those of real films by about 2 eV either way. Silica's is 9.9 eV against a measured 8.9 (Afanas'ev and Stesmans, 2000)."], "quench_ps": 13.8, "partly_crystallised": false, "density_g_cm3": 7.706, "optical_permittivity_zz": 3.814, "gap_ev": {"r2scan": 4.572, "hse06": 5.661, "dielectric_dependent_pbe0": 6.54, "dielectric_dependent_pbe0_with_vibrations": 6.411}, "cations": {"Al": {"anions_around": 4.0, "median_bond_angstrom": 1.783}, "Hf": {"anions_around": 6.156, "median_bond_angstrom": 2.097}}, "largest_force_left_ev_angstrom": 0.04, "structure_from_learned_potential": {"lattice_angstrom": [[11.543, 0.0, 0.0], [0.0, 11.543, 0.0], [0.0, 0.0, 11.543]], "sites_fractional": [["O", 0.6176, 0.1752, 0.3747], ["O", 0.8374, 0.0589, 0.441], ["O", 0.9571, 0.6347, 0.5778], ["O", 0.2634, 0.3309, 0.5524], ["Hf", 0.3152, 0.4878, 0.4803], ["Hf", 0.1702, 0.937, 0.5216], ["Al", 0.6304, 0.6424, 0.9143], ["Hf", 0.8222, 0.2771, 0.1111], ["O", 0.2165, 0.5628, 0.0105], ["O", 0.9041, 0.4398, 0.1598], ["O", 0.9949, 0.9082, 0.4807], ["Hf", 0.5058, 0.8924, 0.9136], ["O", 0.8452, 0.4313, 0.6891], ["O", 0.12, 0.4702, 0.217], ["Al", 0.7673, 0.152, 0.3431], ["Hf", 0.8792, 0.9093, 0.3426], ["Al", 0.696, 0.6835, 0.4464], ["O", 0.0713, 0.3265, 0.7838], ["O", 0.3103, 0.3764, 0.8276], ["Hf", 0.0743, 0.1657, 0.7361], ["O", 0.6245, 0.8835, 0.1734], ["Hf", 0.2086, 0.9821, 0.9714], ["O", 0.47, 0.7915, 0.0525], ["Hf", 0.3226, 0.2375, 0.9463], ["O", 0.0267, 0.6685, 0.3362], ["O", 0.8015, 0.9329, 0.6958], ["Hf", 0.4874, 0.5772, 0.2799], ["O", 0.6484, 0.6669, 0.295], ["O", 0.3987, 0.5781, 0.1285], ["O", 0.4622, 0.9434, 0.3784], ["O", 0.2337, 0.8119, 0.4131], ["O", 0.3446, 0.4511, 0.3066], ["O", 0.6983, 0.6491, 0.0577], ["Hf", 0.3826, 0.6167, 0.7659], ["O", 0.7597, 0.584, 0.8636], ["O", 0.385, 0.4924, 0.6448], ["O", 0.7705, 0.1665, 0.7633], ["O", 0.2898, 0.8964, 0.1151], ["O", 0.4283, 0.1965, 0.8005], ["Hf", 0.5005, 0.0813, 0.4703], ["Hf", 0.6395, 0.8396, 0.6686], ["Hf", 0.3527, 0.0371, 0.7347], ["O", 0.4248, 0.7491, 0.2854], ["Hf", 0.782, 0.0846, 0.6026], ["O", 0.9397, 0.1876, 0.6273], ["O", 0.9819, 0.4405, 0.4302], ["O", 0.8108, 0.7896, 0.4479], ["O", 0.9788, 0.5253, 0.8849], ["Hf", 0.6698, 0.0461, 0.1102], ["O", 0.1799, 0.043, 0.3692], ["Hf", 0.2758, 0.4466, 0.1349], ["Hf", 0.5016, 0.2503, 0.2298], ["Hf", 0.8258, 0.0303, 0.8766], ["O", 0.9658, 0.6577, 0.0865], ["O", 0.1258, 0.8119, 0.9702], ["O", 0.5235, 0.3441, 0.5512], ["O", 0.199, 0.5974, 0.7754], ["O", 0.8111, 0.1268, 0.0179], ["Hf", 0.8529, 0.5352, 0.0098], ["Al", 0.0338, 0.5761, 0.4628], ["O", 0.4099, 0.7302, 0.6439], ["Hf", 0.975, 0.8399, 0.0752], ["O", 0.7881, 0.3785, 0.9836], ["Hf", 0.3999, 0.3174, 0.6726], ["O", 0.8574, 0.8859, 0.9688], ["O", 0.7435, 0.2561, 0.5552], ["O", 0.3832, 0.0173, 0.9267], ["O", 0.5059, 0.5705, 0.8734], ["Hf", 0.1155, 0.0981, 0.2015], ["O", 0.0571, 0.0022, 0.0643], ["O", 0.1725, 0.1021, 0.5992], ["O", 0.4388, 0.6072, 0.444], ["Hf", 0.926, 0.8018, 0.61], ["Hf", 0.4103, 0.7874, 0.4755], ["O", 0.193, 0.3445, 0.0106], ["O", 0.2395, 0.127, 0.0869], ["Al", 0.8335, 0.2882, 0.6805], ["O", 0.1102, 0.8169, 0.6323], ["O", 0.6122, 0.7741, 0.8338], ["O", 0.6428, 0.992, 0.9455], ["O", 0.8194, 0.2897, 0.3109], ["Hf", 0.147, 0.4536, 0.874], ["Al", 0.0582, 0.6061, 0.1941], ["Hf", 0.8772, 0.5854, 0.7392], ["Al", 0.1308, 0.7837, 0.3078], ["Hf", 0.9983, 0.3561, 0.2889], ["Hf", 0.1454, 0.7662, 0.7971], ["O", 0.6993, 0.5357, 0.4798], ["O", 0.8392, 0.8098, 0.2008], ["O", 0.6258, 0.0113, 0.5709], ["O", 0.9858, 0.0534, 0.827], ["Hf", 0.3022, 0.7174, 0.0535], ["O", 0.9703, 0.7439, 0.7785], ["O", 0.1448, 0.2564, 0.3212], ["Hf", 0.2418, 0.1915, 0.4472], ["O", 0.5015, 0.0731, 0.1667], ["O", 0.038, 0.8991, 0.2534], ["O", 0.3418, 0.9388, 0.5693], ["O", 0.4018, 0.3133, 0.0999], ["O", 0.181, 0.5774, 0.4909], ["Al", 0.7013, 0.7486, 0.1749], ["O", 0.3923, 0.1507, 0.5896], ["O", 0.7655, 0.7146, 0.6602], ["O", 0.2131, 0.1365, 0.8522], ["O", 0.4967, 0.9386, 0.7426], ["Hf", 0.4472, 0.9006, 0.2025], ["O", 0.9836, 0.2081, 0.1742], ["O", 0.3923, 0.1883, 0.3595], ["Hf", 0.6588, 0.3763, 0.4544], ["O", 0.329, 0.7517, 0.8815], ["O", 0.5696, 0.4042, 0.2984], ["O", 0.5893, 0.7777, 0.5124], ["O", 0.1763, 0.7071, 0.1853], ["O", 0.6571, 0.2249, 0.1476], ["O", 0.7915, 0.0408, 0.2388], ["O", 0.2187, 0.9308, 0.7927]]}, "structure_after_r2scan": {"lattice_angstrom": [[11.573, 0.029, 0.006], [0.029, 11.639, 0.123], [0.006, 0.123, 11.429]], "sites_fractional": [["O", 0.6147, 0.1706, 0.3782], ["O", 0.8442, 0.0642, 0.4396], ["O", 0.956, 0.6354, 0.5763], ["O", 0.2689, 0.3275, 0.5516], ["Hf", 0.313, 0.4875, 0.4815], ["Hf", 0.1718, 0.9378, 0.5216], ["Al", 0.6305, 0.645, 0.9131], ["Hf", 0.821, 0.2797, 0.1131], ["O", 0.2104, 0.5609, 0.0156], ["O", 0.9113, 0.4379, 0.157], ["O", 0.997, 0.9063, 0.479], ["Hf", 0.5177, 0.899, 0.9132], ["O", 0.8478, 0.4305, 0.6894], ["O", 0.1211, 0.4713, 0.2231], ["Al", 0.7636, 0.1529, 0.3427], ["Hf", 0.8779, 0.9119, 0.3435], ["Al", 0.6924, 0.687, 0.4497], ["O", 0.0711, 0.3256, 0.7866], ["O", 0.3093, 0.3763, 0.8299], ["Hf", 0.0791, 0.1685, 0.7362], ["O", 0.6222, 0.8843, 0.1561], ["Hf", 0.207, 0.9815, 0.9696], ["O", 0.4656, 0.7922, 0.0442], ["Hf", 0.3223, 0.2387, 0.95], ["O", 0.0229, 0.6655, 0.3357], ["O", 0.8102, 0.9362, 0.6958], ["Hf", 0.4875, 0.5762, 0.2787], ["O", 0.6445, 0.6741, 0.2967], ["O", 0.398, 0.5744, 0.1272], ["O", 0.4702, 0.9346, 0.3713], ["O", 0.2311, 0.8116, 0.4139], ["O", 0.3474, 0.4478, 0.3091], ["O", 0.697, 0.6514, 0.0587], ["Hf", 0.3741, 0.6128, 0.7633], ["O", 0.7587, 0.585, 0.8633], ["O", 0.3842, 0.4893, 0.6449], ["O", 0.7775, 0.1689, 0.7603], ["O", 0.2874, 0.8942, 0.1136], ["O", 0.4305, 0.196, 0.807], ["Hf", 0.4964, 0.0684, 0.4715], ["Hf", 0.6489, 0.8436, 0.6689], ["Hf", 0.3545, 0.0381, 0.7372], ["O", 0.4201, 0.7466, 0.2766], ["Hf", 0.7849, 0.0872, 0.6002], ["O", 0.947, 0.1881, 0.6236], ["O", 0.9774, 0.4361, 0.4318], ["O", 0.8031, 0.797, 0.4506], ["O", 0.9755, 0.5202, 0.8891], ["Hf", 0.6691, 0.0508, 0.1072], ["O", 0.1768, 0.0448, 0.3699], ["Hf", 0.275, 0.4439, 0.1383], ["Hf", 0.5034, 0.2489, 0.233], ["Hf", 0.8314, 0.0369, 0.8782], ["O", 0.9627, 0.6594, 0.0874], ["O", 0.1212, 0.8158, 0.9687], ["O", 0.5293, 0.3495, 0.5542], ["O", 0.1912, 0.5919, 0.7741], ["O", 0.8138, 0.1323, 0.0191], ["Hf", 0.8499, 0.5379, 0.0134], ["Al", 0.0288, 0.5709, 0.4625], ["O", 0.377, 0.7277, 0.6369], ["Hf", 0.9747, 0.8408, 0.0771], ["O", 0.7751, 0.3867, 0.9926], ["Hf", 0.4059, 0.3162, 0.6742], ["O", 0.857, 0.8908, 0.9706], ["O", 0.7494, 0.2581, 0.5511], ["O", 0.3842, 0.0086, 0.9258], ["O", 0.5062, 0.5795, 0.8667], ["Hf", 0.1149, 0.0974, 0.2009], ["O", 0.0569, 0.0026, 0.0664], ["O", 0.1791, 0.1001, 0.6013], ["O", 0.4356, 0.6069, 0.4416], ["Hf", 0.9287, 0.8011, 0.612], ["Hf", 0.407, 0.7844, 0.4706], ["O", 0.1917, 0.343, 0.016], ["O", 0.2399, 0.1251, 0.0858], ["Al", 0.8418, 0.2889, 0.6748], ["O", 0.1096, 0.8206, 0.635], ["O", 0.6213, 0.7797, 0.8358], ["O", 0.6474, 0.0055, 0.9377], ["O", 0.8164, 0.2901, 0.3083], ["Hf", 0.1439, 0.4523, 0.8772], ["Al", 0.0584, 0.6053, 0.1929], ["Hf", 0.8779, 0.5829, 0.7403], ["Al", 0.1265, 0.7802, 0.3108], ["Hf", 0.0005, 0.3543, 0.2902], ["Hf", 0.1469, 0.7641, 0.7985], ["O", 0.6996, 0.539, 0.4793], ["O", 0.8367, 0.8125, 0.2028], ["O", 0.6319, 0.0087, 0.5689], ["O", 0.9929, 0.0584, 0.8326], ["Hf", 0.3013, 0.7146, 0.0553], ["O", 0.9719, 0.738, 0.78], ["O", 0.1499, 0.2588, 0.3205], ["Hf", 0.2445, 0.1906, 0.4476], ["O", 0.5013, 0.0742, 0.1637], ["O", 0.0359, 0.8961, 0.2546], ["O", 0.3494, 0.948, 0.5559], ["O", 0.4016, 0.3118, 0.1024], ["O", 0.1759, 0.5712, 0.4894], ["Al", 0.701, 0.7521, 0.1732], ["O", 0.4016, 0.1516, 0.5937], ["O", 0.7689, 0.7167, 0.6619], ["O", 0.2185, 0.1351, 0.8513], ["O", 0.4968, 0.9345, 0.7398], ["Hf", 0.4463, 0.9, 0.1953], ["O", 0.9837, 0.2073, 0.1786], ["O", 0.3932, 0.1797, 0.3597], ["Hf", 0.6624, 0.3805, 0.4541], ["O", 0.3154, 0.7382, 0.8812], ["O", 0.5716, 0.4049, 0.2979], ["O", 0.5829, 0.7715, 0.5237], ["O", 0.1735, 0.7075, 0.1865], ["O", 0.6574, 0.225, 0.1503], ["O", 0.7832, 0.0391, 0.2419], ["O", 0.2223, 0.9295, 0.791]]}, "run_times": ["r²SCAN and HSE06 on the channel's crystal in our DFT code (8 atoms): 26 s on 16 vCPUs (Intel Xeon).", "melt, quench and vibrations of the glass with PET-MAD, 6 runs (116 atoms): 1,861 to 2,797 s each on 4 vCPUs (AMD EPYC).", "r²SCAN relaxation of the glass in our DFT code, 6 runs (116 atoms): 190 to 754 s each on 16 vCPUs (AMD EPYC, Intel Xeon).", "levels of the glass in our DFT code, once with HSE06 and twice with dielectric-dependent PBE0, 6 runs (116 atoms): 586 to 992 s each on 16 vCPUs (AMD EPYC, Intel Xeon).", "melt and quench of the insulator on the channel with PET-MAD, 10 runs (220 atoms): 647 to 1,498 s each on 16 vCPUs (AMD EPYC, Intel Xeon).", "r²SCAN relaxation of the stack in our DFT code, 10 runs (220 atoms): 122 to 274 s each on 16 vCPUs (AMD EPYC, Intel Xeon)."]}